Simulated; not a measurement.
{"formula": "Na3Ca3AlSb4", "space_group": "P6_3mc", "property": "phonon spectrum", "method": {"name": "harmonic phonons by finite displacements in r²SCAN+rVV10", "program": "The DFT code for the forces and phonopy 4.13 for the interpolation, with our own scripts for the force constants and sums", "known_error": "In our tests of r²SCAN on insulators without moments, the highest optical frequency at Γ, without any longitudinal shift, was typically 1.3% from the measured one (91 crystals) and the entropy at 298 K 1.2% (62), with nine in ten within about 6 and 4%, but one soft polar mode was 30% too low."}, "notes": ["The force constants are from frozen waves at 4 distinct wavevectors, on a superlattice that is at least 15 Å across.", "The LO–TO splitting is from Born charges and ε∞ found by perturbation theory with r²SCAN.", "The optical frequencies at Γ are without the shift of the longitudinal modes.", "The sums over the modes are given whether or not the crystal survives to each temperature, and leave out anharmonicity and thermal expansion.", "An instability between the calculated wavevectors could be missed, as could a weak one to a uniform strain.", "The Debye temperature is that of a Debye spectrum with the same mean frequency, and can lie far from the usual one, which rests on the sound waves.", "The dispersion's lines are in the reciprocal axes of the conventional cell, and run from Γ up to the wave that doubles the primitive cell. A point with * is interpolated, which is least sure for the lowest branches, and can make a real mode imaginary. At ζ = 0 the longitudinal modes have their shift for that direction.", "The values leave out spin–orbit coupling.", "The remaining notes are on the crystal's structure and ground state.", "Without spin–orbit coupling, a narrow gap in r²SCAN+rVV10 of a compound of Sb, Te, Hg or Tl can be too wide as well as too narrow."], "values": {"has_imaginary_modes": false, "highest_frequency_cm-1": 325, "optical_frequencies_at_gamma_cm-1": [56, 56, 66, 66, 68, 68, 68, 71, 72, 72, 76, 76, 78, 83, 88, 88, 91, 91, 97, 98, 98, 100, 100, 100, 103, 124, 124, 128, 128, 128, 130, 130, 132, 132, 132, 136, 137, 137, 143, 145, 145, 153, 162, 162, 163, 163, 165, 173, 173, 192, 206, 221, 224, 224, 225, 231, 231, 260, 271, 309, 309, 322, 322], "highest_longitudinal_frequency_at_gamma_cm-1": 325, "frequencies_at_zone_boundary_cm-1": {"M": [32, 35, 44, 46, 64, 65, 66, 68, 69, 70, 72, 73, 76, 81, 82, 84, 85, 86, 86, 90, 90, 94, 95, 97, 97, 98, 100, 101, 120, 122, 123, 125, 129, 129, 130, 133, 134, 138, 138, 139, 141, 145, 147, 149, 153, 154, 156, 163, 165, 173, 179, 184, 187, 193, 221, 223, 228, 229, 232, 236, 260, 263, 311, 312, 315, 324], "A": [35, 35, 35, 35, 56, 56, 56, 56, 62, 62, 75, 75, 76, 76, 76, 76, 83, 83, 89, 89, 89, 89, 104, 104, 104, 104, 105, 105, 121, 121, 128, 128, 131, 131, 131, 131, 141, 141, 141, 141, 155, 155, 155, 155, 155, 155, 162, 162, 162, 162, 170, 170, 196, 196, 223, 223, 228, 228, 228, 228, 272, 272, 318, 318, 318, 318], "L": [42, 42, 44, 44, 51, 51, 53, 53, 67, 67, 73, 73, 79, 79, 84, 84, 85, 85, 93, 93, 95, 95, 98, 98, 104, 104, 106, 106, 119, 119, 125, 125, 126, 126, 136, 136, 144, 144, 147, 147, 150, 150, 153, 153, 155, 155, 157, 157, 162, 162, 165, 165, 184, 184, 222, 222, 229, 229, 233, 233, 266, 266, 316, 316, 319, 319]}, "dispersion_cm-1": {"(ζ, 0, 0)": {"ζ = 0": [0, 0, 0, 56, 56, 66, 66, 68, 68, 69, 71, 72, 72, 76, 77, 78, 83, 88, 88, 91, 93, 97, 98, 98, 100, 100, 100, 103, 124, 124, 128, 128, 128, 130, 132, 132, 132, 133, 136, 137, 137, 143, 145, 153, 161, 162, 163, 163, 165, 172, 173, 180, 192, 206, 221, 224, 224, 225, 231, 241, 260, 271, 309, 309, 322, 325], "ζ = 1/4*": [19, 21, 39, 52, 55, 63, 65, 68, 69, 70, 71, 72, 78, 79, 80, 82, 85, 88, 88, 90, 91, 95, 95, 97, 98, 98, 101, 104, 122, 123, 125, 127, 128, 128, 131, 133, 134, 135, 137, 139, 142, 143, 145, 148, 159, 160, 160, 162, 164, 173, 175, 180, 190, 201, 222, 222, 227, 228, 230, 239, 260, 267, 310, 310, 319, 324], "ζ = 1/2": [32, 35, 44, 46, 64, 65, 66, 68, 69, 70, 72, 73, 76, 81, 82, 84, 85, 86, 86, 90, 90, 94, 95, 97, 97, 98, 100, 101, 120, 122, 123, 125, 129, 129, 130, 133, 134, 138, 138, 139, 141, 145, 147, 149, 153, 154, 156, 163, 165, 173, 179, 184, 187, 193, 221, 223, 228, 229, 232, 236, 260, 263, 311, 312, 315, 324]}, "(ζ, ζ, 0)": {"ζ = 0": [0, 0, 0, 56, 56, 66, 66, 68, 68, 69, 71, 72, 72, 76, 77, 78, 83, 88, 88, 91, 93, 97, 98, 98, 100, 100, 100, 103, 124, 124, 128, 128, 128, 130, 132, 132, 132, 133, 136, 137, 137, 143, 145, 153, 161, 162, 163, 163, 165, 172, 173, 180, 192, 206, 221, 224, 224, 225, 231, 241, 260, 271, 309, 309, 322, 325], "ζ = 1/3*": [38, 38, 51, 51, 51, 58, 68, 68, 68, 73, 73, 74, 80, 80, 82, 84, 84, 85, 90, 90, 92, 94, 94, 96, 98, 98, 99, 100, 119, 120, 120, 123, 123, 131, 132, 132, 138, 139, 139, 145, 145, 146, 146, 149, 149, 153, 153, 166, 166, 173, 180, 180, 188, 188, 222, 223, 229, 229, 234, 234, 261, 261, 311, 314, 314, 322], "ζ = 1/2": [32, 35, 44, 46, 64, 65, 66, 68, 69, 70, 72, 73, 76, 81, 82, 84, 85, 86, 86, 90, 90, 94, 95, 97, 97, 98, 100, 101, 120, 122, 123, 125, 129, 129, 130, 133, 134, 138, 138, 139, 141, 145, 147, 149, 153, 154, 156, 163, 165, 173, 179, 184, 187, 193, 221, 223, 228, 229, 232, 236, 260, 263, 311, 312, 315, 324]}, "(0, 0, ζ)": {"ζ = 0": [0, 0, 0, 56, 56, 66, 66, 68, 68, 68, 71, 72, 72, 76, 76, 78, 83, 88, 88, 91, 91, 98, 98, 99, 100, 100, 103, 103, 124, 124, 128, 128, 128, 130, 130, 132, 132, 134, 136, 137, 137, 145, 145, 153, 162, 162, 163, 163, 164, 173, 173, 180, 192, 206, 221, 224, 224, 225, 231, 231, 268, 271, 309, 309, 322, 322], "ζ = 1/4*": [20, 20, 41, 52, 52, 58, 58, 61, 61, 65, 72, 72, 72, 77, 79, 79, 86, 88, 89, 89, 91, 91, 98, 98, 104, 104, 104, 105, 121, 128, 128, 128, 128, 129, 131, 131, 136, 136, 141, 141, 144, 144, 147, 155, 162, 162, 163, 163, 165, 168, 168, 183, 184, 206, 222, 225, 225, 225, 230, 230, 270, 271, 312, 312, 321, 321], "ζ = 1/2": [35, 35, 35, 35, 56, 56, 56, 56, 62, 62, 75, 75, 76, 76, 76, 76, 83, 83, 89, 89, 89, 89, 104, 104, 104, 104, 105, 105, 121, 121, 128, 128, 131, 131, 131, 131, 141, 141, 141, 141, 155, 155, 155, 155, 155, 155, 162, 162, 162, 162, 170, 170, 196, 196, 223, 223, 228, 228, 228, 228, 272, 272, 318, 318, 318, 318]}}, "density_of_states": {"bin_width_cm-1": 20, "percent_of_modes": [0, 2, 8, 10, 17, 7, 13, 13, 8, 3, 0, 9, 0, 3, 0, 5, 1]}, "mean_frequency_cm-1": 139, "mean_frequency_by_element_cm-1": {"Na": 145, "Ca": 144, "Al": 269, "Sb": 98}, "debye_temperature_of_the_mean_frequency_K": 266, "widest_gap_cm-1": 37, "branch_groups": [{"branches": 28, "range_cm-1": [0, 107], "kinetic_energy_percent": {"Sb": 64, "Na": 25}}, {"branches": 26, "range_cm-1": [117, 207], "kinetic_energy_percent": {"Ca": 57, "Na": 23, "Sb": 20}}, {"branches": 6, "range_cm-1": [221, 241], "kinetic_energy_percent": {"Na": 85}}, {"branches": 2, "range_cm-1": [260, 272], "kinetic_energy_percent": {"Al": 81, "Sb": 13}}, {"branches": 4, "range_cm-1": [309, 325], "kinetic_energy_percent": {"Al": 86, "Sb": 10}}], "zero_point_energy_meV_per_atom": 25.8, "vibrational_free_energy_meV_per_atom": {"50 K": 25, "100 K": 19, "200 K": -5, "298 K": -40, "600 K": -191, "1000 K": -451}, "vibrational_entropy_J_per_K_mol_atoms": {"50 K": 5.6, "100 K": 15.4, "200 K": 29.6, "298 K": 38.9, "600 K": 55.9, "1000 K": 68.6}, "isochoric_heat_capacity_J_per_K_mol_atoms": {"50 K": 10.0, "100 K": 17.9, "200 K": 22.6, "298 K": 23.8, "600 K": 24.7, "1000 K": 24.8}, "isochoric_specific_heat_at_298_K_J_per_g_K": 0.373, "mean_on_site_force_constant_N_per_m": {"Na": 34, "Ca": 53, "Al": 125, "Sb": 87}, "rms_displacement_along_one_axis_at_298_K_Å": {"Na": 0.179, "Ca": 0.123, "Al": 0.108, "Sb": 0.113}, "rms_displacement_along_one_axis_at_0_K_Å": {"Na": 0.08, "Ca": 0.058, "Al": 0.055, "Sb": 0.042}, "rms_displacement_by_axis_at_298_K_Å": {"Na": {"c": 0.211, "perpendicular to c": 0.16}, "Ca": {"c": 0.114, "perpendicular to c": 0.128}, "Al": {"c": 0.118, "perpendicular to c": 0.103}, "Sb": {"c": 0.121, "perpendicular to c": 0.109}}}, "structure": {"cell": {"a": 9.974, "c": 7.578}, "sites": [["Na", "6c", 0.1409, 0.8591, 0], ["Ca", "6c", 0.4791, 0.5209, 0.3227], ["Al", "2b", "1/3", "2/3", 0.6973], ["Sb", "2b", "1/3", "2/3", 0.0556], ["Sb", "6c", 0.1874, 0.8126, 0.5913]], "relaxed_in": "r²SCAN+rVV10", "starting_structure": "a measured one from the Crystallography Open Database"}, "ground_state": {"method": "r²SCAN+rVV10", "program": "dft", "energy_above_hull_meV_per_atom": 0, "magnetic_order": "none"}, "notes_on_the_results": {"notes": ["The zone's boundary is listed only where a wave doubles the cell. The softest mode there has 69% of its kinetic energy on Sb, 16% on Ca and 12% on Na, and moves the atoms mostly along c. Na moves furthest."]}, "run_times": {"this_property": ["r²SCAN+rVV10 single point, 63 runs: from 28 s (22 atoms, 6×6×6 k-mesh) to 7.0 min (44 atoms, 108 k-points) on 16 vCPUs, summing to 3.1 h.", "r²SCAN DFPT permittivity and Born charges with their ground state (22 atoms, 80 k-points, 252-point k-mesh for the density and further k-points of its own for the field's response): 2.2 min on 16 vCPUs (AMD EPYC).", "phonopy, phonon spectrum and thermal properties from given force constants (22 atoms): 4 s on 4 vCPUs (AMD EPYC).", "phonopy, phonon density of states from given force constants (22 atoms): 2 s on 4 vCPUs (AMD EPYC).", "phonopy, phonon dispersion from given force constants (22 atoms): 2 s on 4 vCPUs (AMD EPYC).", "Together these used 51 vCPU-hours."]}}